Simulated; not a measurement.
{"formula": "Ti2Ga2Al", "space_group": "Cmc2_1", "property": "electric field gradients and quadrupole couplings", "method": {"name": "r²SCAN", "program": "dft", "known_error": "In our tests on 74 crystals, 83 quadrupole couplings of various elements lay typically 10% from the measured ones, and within 25% four times in five, though small ones can be far off."}, "notes": ["The gradients are for atoms at rest. Vzz is the tensor's principal value of largest size. A coupling is the size of eQVzz/h, for the isotope's tabulated quadrupole moment Q (Stone, IAEA, INDC(NDS)-0833, 2021). A site's number counts its element's sites in the structure's order."], "caution": "Some of these results are doubtful; see the notes after them.", "structure": {"cell": {"a": 3.953, "b": 14.582, "c": 5.483}, "sites": [["Ti", "4a", 0, 0.0836, 0], ["Ti", "4a", 0, 0.2865, 0.2639], ["Ga", "4a", 0, 0.3252, 0.743], ["Ga", "4a", 0, 0.484, 0.2248], ["Al", "4a", 0, 0.1131, 0.5069]], "relaxed_in": "r²SCAN", "starting_structure": "a calculated one from the Alexandria database"}, "values": {"sites": {"Ti1": {"Vzz_1e21_V_per_m2": 0.87, "asymmetry": 0.75, "isotope": "49Ti", "quadrupole_coupling_size_MHz": 5.17, "highest_NQR_line_MHz": 1.04}, "Ti2": {"Vzz_1e21_V_per_m2": -1.6, "asymmetry": 0.04, "isotope": "49Ti", "quadrupole_coupling_size_MHz": 9.57, "highest_NQR_line_MHz": 2.05}, "Ga1": {"Vzz_1e21_V_per_m2": 9.38, "asymmetry": 0.3, "isotope": "69Ga", "quadrupole_coupling_size_MHz": 38.8, "highest_NQR_line_MHz": 19.7}, "Ga2": {"Vzz_1e21_V_per_m2": 8.41, "asymmetry": 0.05, "isotope": "69Ga", "quadrupole_coupling_size_MHz": 34.8, "highest_NQR_line_MHz": 17.4}, "Al": {"Vzz_1e21_V_per_m2": -1.58, "asymmetry": 0.93, "Vzz_axis": "towards a neighbouring Ti", "isotope": "27Al", "quadrupole_coupling_size_MHz": 5.59, "highest_NQR_line_MHz": 1.5}}}, "ground_state": {"method": "r²SCAN", "program": "dft", "energy_above_hull_meV_per_atom": 41, "magnetic_order": "none"}, "notes_on_the_results": {"notes": ["By Löwdin's projections, Al's p orbital along the axis of Vzz holds 0.83 electrons, and the two across it 0.73 each on average. These counts move charge from anions to cations, so they compare only between sites with like neighbours, and to about 0.03 electron. In our tests an imbalance of under 0.2 electron followed the gradient poorly.", "At Ti1, Ti2, Ga1 and Ga2, a coarser mesh of k-points may change the gradient by up to a quarter, or by 0.04 × 10²¹ V/m² where it is small.", "Where the asymmetry is near 1, Vzz's sign and axis say little.", "The remaining notes are on the crystal's structure and ground state.", "Another structure of this formula, one from OQMD in space group P4/m, lies 33 meV per atom below the crystal."]}, "run_times": {"this_property": ["r²SCAN single point with electric field gradients, 2 runs (10 atoms): 33 s (1,296 k-points) and 60 s (2,646 k-points) on 16 vCPUs (Intel Xeon).", "r²SCAN single point (10 atoms, 560 k-points): 66 s on 4 vCPUs (Intel Xeon).", "Together these used 29 vCPU-minutes."]}}